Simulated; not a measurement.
{"formula": "Eu3As2S8", "space_group": "R-3c", "property": "effective masses", "method": {"name": "r²SCAN+rVV10 without spin–orbit coupling or phonons, as the bare bands' conductivity masses, averaged over each edge's carriers at 300 K", "program": "The DFT code and BoltzTraP2 26.3.1", "known_error": "We have no test on magnets or on bands as narrow as its holes', whose masses depend strongly on the functional, and whose real carriers often hop as small polarons."}, "notes": ["A carrier's mass is the harmonic mean over directions.", "The distance to the next band is the least at one k-point, among the states within 0.1 eV of the edge.", "Spin–orbit coupling on its heavy atoms can change the masses markedly.", "Spin–orbit coupling splits a degenerate valence top, and can make the holes' density-of-states mass lighter.", "The moments are held in their order, which a real crystal may have lost at 300 K. Another order, even of nearly the same energy, can halve or double a heavy mass.", "Values are capped at 50 mₑ. A heavier mass is only rough, and the interpolation's noise can make it far too light.", "r²SCAN+rVV10 puts europium's filled 4f states too high, so the holes here may be theirs where a real crystal's aren't.", "Coordinates of k are in the reciprocal axes of the conventional cell.", "The remaining notes are on the crystal's structure and ground state.", "r²SCAN can make the volume of a compound of divalent Eu 5% too small.", "r²SCAN puts europium's filled 4f states too high, so the real gap may be much wider than r²SCAN's.", "r²SCAN+rVV10 can choose the wrong magnetic order, or give one to a crystal that really has none."], "caution": "Some of these results are doubtful; see the notes after them.", "structure": {"cell": {"a": 9.078, "c": 27.301}, "sites": [["Eu", "18e", 0.3216, 0, 0.25], ["As", "12c", 0, 0, 0.1599], ["S", "12c", 0, 0, 0.0788], ["S", "36f", 0.0369, 0.2435, 0.6858]], "relaxed_in": "r²SCAN+rVV10", "starting_structure": "a measured one from the Crystallography Open Database"}, "values": {"electron_mass_mₑ": 2.0, "electron_masses_by_direction_mₑ": {"in the ab plane": 4.5, "along c": 0.97}, "electron_density_of_states_mass_mₑ": 6.2, "effective_density_of_conduction_states_at_300_K_per_cm3": 3.9e+20, "conduction_bottom_at": "near k = (0.01, 0.48, 0.01)", "distance_to_the_next_conduction_band_of_its_spin_eV": 0.02, "hole_mass_mₑ": "over 50", "hole_masses_by_direction_mₑ": {"in the ab plane": "over 50", "along c": "over 50"}, "hole_density_of_states_mass_mₑ": "over 50", "valence_top_at": "Γ", "distance_to_the_next_valence_band_of_its_spin_eV": 0.0}, "ground_state": {"method": "r²SCAN+rVV10", "program": "dft", "energy_above_hull_meV_per_atom": 39, "magnetic_order": "antiferromagnetic", "kind_of_order_is_decided_in_this_method": false}, "notes_on_the_results": {"notes": ["The valence band comes within 0.02 eV of its top at a point near k = (0.01, 0.48, 0.01) too.", "Holes, whose edge lies at Γ: 1000 mₑ in the ab plane and 940 along c, with a harmonic mean of 980. Their band comes within 0.02 eV of that edge at a point near k = (0.01, 0.48, 0.01), where the gap counts as direct. Their density-of-states mass, with all bands and valleys, is 71 mₑ. Three bands of one spin meet at the edge.", "The gap of these bands, 0.29 eV, is well under HSE06's, 1.62, so their edges may be other states than the real ones, or have other shapes.", "The remaining notes are on the crystal's structure and ground state.", "Its volume ends 5% smaller than in the measured structure from which it began, which is beyond the usual error.", "The magnetic order is undecided, since the lowest states are too close to rank with confidence.", "The gap depends on the order: in r²SCAN+rVV10 and on the same k-points, another state, with a net moment of 7.0 μB per formula unit, has a gap that is 0.07 eV narrower."]}, "run_times": {"this_property": ["r²SCAN+rVV10 single point with band energies, 7 runs (26 atoms, 4×4×4 k-mesh, spin-polarised): from 32 s (bands at 2 k-points) to 5.4 min (bands at 320 k-points) on 16 vCPUs (AMD EPYC), summing to 21 min.", "BoltzTraP2, band interpolation and Boltzmann transport (26 atoms, 50 bands, 363 irreducible k-points): 25 s on 4 vCPUs (AMD EPYC).", "Together these used 5.6 vCPU-hours."]}}